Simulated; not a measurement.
{"film": "amorphous Y₂O₃", "guest": "Ru", "charge": "0", "method": "Plane-wave PAW DFT in our DFT code, at Γ, in fixed periodic cells with one added atom of the guest. Many starts were proposed by a learned potential, and r²SCAN found every structure here, with a cutoff of 330 eV, coarse grids and a held total spin. Energies are single points at those structures, with a free spin and the program's search for lower electronic states, in r²SCAN, r²SCAN+rVV10 and PBEsol at 570 eV, and in HSE06 and DD-PBE0 at 510 eV. (The cutoffs are smooth, and the program's warnings quote their upper ends, 10% higher.) Another method may prefer another site, spin or path than r²SCAN's. DD-PBE0 is PBE0 with 1/ε∞ of exact exchange, here 0.26. A full shell with a wide gap was tested for a magnetic state only in r²SCAN. There is no spin–orbit coupling, and no thermal or zero-point term. A cell's highest filled and lowest empty Kohn–Sham levels are given where they lie at the guest, shifted for its images, which can put them outside the gap.", "cells": "The film is modelled by 6 periodic cells, with no surface, which were chosen from 12 for a low energy and a wide gap. First the learned potential PET-MAD-S 1.6 quenched them from the melt at a median rate of about 600 K/ps, with springs to keep hot anions from pairing. r²SCAN, in an earlier build of our DFT code, then aged each by keeping whichever of over 100 local disturbances lowered it, and r²SCAN+rVV10 relaxed it to zero stress. This record uses 1 of them. Cell 1 is left out, as its film partly crystallised during the searches.", "check_against_measurements": "This film and charge haven't been checked. In the method's main check, which it missed, singly charged ions' barriers in SiO₂ and As₂Se₃ were about a quarter too low. Six looser comparisons were from 56% too low to 31% too high, and four disputed or doubtful measurements were missed by factors of 2 to 9.", "known_errors": "Cells' barriers scatter by a median 21% of their mean. A missed chain leaves a barrier too high, and a missed site too low. Searched twice as hard from another seed, 11 barriers under 2.8 eV moved by a mean of 7% (37% at worst). Higher ones are usually too high: 11 moved by a mean of 12% (39% at worst), mostly downwards. The RPA, at r²SCAN's structures, differed from 113 full shells' barriers by a mean of 4%, and VASP's r²SCAN from 14 barriers by 1%. In cells four times as large, 9 barriers at charge +1 moved by a mean of 1.4%, and 3 other saddles weren't found again. Real films have rarer and deeper traps, and other defects, than a few small cells do.", "film_alone": {"atoms_in_a_cell": {"O": 63, "Y": 42}, "density_g_per_cm3": 5.19, "r²SCAN_permittivity_at_Γ_as_a_median_of_three_cells": {"static": 17.87, "optical": 3.85}, "gap_at_Γ_eV": {"r²SCAN": 4.22, "r²SCAN+rVV10": 4.15, "PBEsol": 3.64, "HSE06": 5.21, "DD-PBE0": 6.03}}, "definitions": "A cell's barrier is the highest top on the lowest chain of hops found that takes the guest from its lowest site to a site at least 10 Å away, and counts from the lowest site. The search, in r²SCAN, pulled the guest from the low sites in many directions, ran elastic bands between some of them, converged the saddles that mattered, and relaxed to both sides of each. The other methods were run only at the first site and r²SCAN's one or two highest tops, so they can miss their own highest. It's that atom's own barrier, with no field and no other defect. The charge is the whole cell's, and the barrier has no correction for its images. The film's strain energy is that of its atoms as they stand, with the guest taken away, over the untouched film. Its lasting change compares the last site with the first, each emptied and relaxed. Two of the film's atoms count as bonded up to 0.33 Å over their covalent radii's sum, unless both are Si, Ge, B or P and they share two or more N, O or C neighbours. A bond is listed as broken or made only if their distance also changes by over 0.5 Å, and a metal's contacts with metals, Si or Ge aren't listed.", "this_charge's_mean_energy_over_the_stablest_at_mid-gap_eV": {"HSE06": 1.1}, "mean_barrier_eV": {"r²SCAN": 3.26, "r²SCAN+rVV10": 3.3, "PBEsol": 2.69, "HSE06": 2.99, "DD-PBE0": 3.02}, "methods_spread_percent_of_r²SCAN's": 19, "rates": {"about": "log₁₀ of the rate a second of such a move, from each method's mean barrier, with an assumed prefactor of 10¹³ a second, no field, and the film and the charge unchanged. An error of 0.2 eV is 1.5 powers of ten at 400 °C.", "100 °C": {"r²SCAN": -31.0, "r²SCAN+rVV10": -31.6, "PBEsol": -23.3, "HSE06": -27.4, "DD-PBE0": -27.8, "r²SCAN's_slowest_and_fastest_cells": [-31.1, -31.1]}, "400 °C": {"r²SCAN": -11.4, "r²SCAN+rVV10": -11.7, "PBEsol": -7.1, "HSE06": -9.4, "DD-PBE0": -9.6, "r²SCAN's_slowest_and_fastest_cells": [-11.4, -11.4]}}, "by_cell": {"cell 2": {"search": "7 paths that a learned potential proposed, 474 pulls and 26 bands met 266 sites and 64 converged saddles, in 23,844 force calls, of which the last 1,519 gained little or nothing.", "barrier_eV": {"r²SCAN": 3.26, "r²SCAN+rVV10": 3.3, "PBEsol": 2.69, "HSE06": 2.99, "DD-PBE0": 3.02}, "r²SCAN": {"lowest_site": {"film's_bonds_changed": {"broken": {"Y–O": 6}, "made": {"Y–O": 3}}, "neighbours_Å": "O 2.11, O 2.17, O 2.21, O 2.26, Y 2.69", "guest's_Bader_charge_e": 0.05, "cell's_moment_μB": 0, "highest_filled_level": {"over_the_film's_valence_edge_eV": 2.16, "share_on_the_guest": 0.71}, "film's_strain_energy_eV": 1.11, "atoms_within_3.6_Å_of_the_guest_xyz": "O -1.47 0.24 1.49; O 1.61 0.37 1.41; O 1.82 -0.23 -1.22; O -1.73 -0.82 -1.20; Y 0.16 -1.97 -1.82; Y 0.02 1.92 2.18; Y 2.51 -1.55 0.46; Y -2.30 -1.85 0.75; Y -2.07 1.14 -2.27; O 1.14 3.05 0.64; Y 1.20 0.92 -2.99; Y 2.85 1.80 -0.09; O 1.25 -3.16 -0.32"}, "highest_top": {"distance_from_the_lowest_site_Å": 10.4, "film's_bonds_changed_since_then": {"broken": {"Y–O": 14}, "made": {"Y–O": 15}}, "neighbours_Å": "O 2.14, O 2.17, O 2.24, O 2.26, O 2.34, Y 2.64, Y 2.69, Y 2.82", "guest's_Bader_charge_e": 0.18, "cell's_moment_μB": 0, "highest_filled_level": {"over_the_film's_valence_edge_eV": 2.58, "share_on_the_guest": 0.58}, "film's_strain_energy_eV": 3.8, "atoms_within_3.6_Å_of_the_guest_xyz": "O -1.55 -1.44 -0.33; O 1.00 -1.48 -1.24; O 1.41 1.66 0.53; O -1.71 1.47 -0.13; O -0.50 0.60 2.21; Y -0.18 -0.40 -2.61; Y -0.81 -1.82 1.81; Y 1.71 0.03 2.25; Y -0.46 2.81 1.14; Y 2.94 0.72 -0.79; O 1.85 0.84 -2.76; Y -3.02 0.94 1.55; Y -0.65 -3.26 -1.23"}, "hops": [{"top_eV": 2.1, "neighbours_at_the_top_Å": "O 1.90, O 2.00, Y 2.61, Y 3.38", "next_site_eV": 0.7, "neighbours_there_Å": "O 2.10, O 2.13, O 2.22, O 2.28, Y 2.71, Y 2.77, Y 3.37", "guest_moves_Å": 2.1, "film's_largest_move_Å": 0.5, "lesser_sites_passed": 3}, {"top_eV": 2.93, "neighbours_at_the_top_Å": "O 1.99, O 2.11, O 2.17, O 2.51, Y 2.58", "next_site_eV": 1.15, "neighbours_there_Å": "O 2.14, O 2.15, O 2.16, O 2.18, Y 2.50, Y 2.76", "guest_moves_Å": 5.0, "film's_largest_move_Å": 1.0, "lesser_sites_passed": 4}, {"top_eV": 2.75, "neighbours_at_the_top_Å": "O 2.07, O 2.18, O 2.25, O 2.52, Y 2.67, Y 2.78, Y 2.79", "next_site_eV": 1.69, "neighbours_there_Å": "O 2.18, O 2.18, O 2.23, O 2.26, Y 2.71, Y 2.75, Y 3.38", "guest_moves_Å": 2.1, "film's_largest_move_Å": 1.1, "lesser_sites_passed": 4}, {"top_eV": 2.96, "neighbours_at_the_top_Å": "O 2.01, O 2.17, O 2.56, Y 2.73, Y 2.81", "next_site_eV": 0.71, "neighbours_there_Å": "O 2.12, O 2.12, O 2.21, O 2.43, Y 2.59, Y 2.75", "guest_moves_Å": 3.6, "film's_largest_move_Å": 1.1, "lesser_sites_passed": 9}, {"top_eV": 1.6, "neighbours_at_the_top_Å": "O 2.07, O 2.11, O 2.21, Y 2.70, Y 2.85, Y 3.33", "next_site_eV": 0.16, "neighbours_there_Å": "O 2.11, O 2.13, O 2.21, O 2.24, Y 2.69, Y 2.69, Y 2.83", "guest_moves_Å": 2.6, "film's_largest_move_Å": 1.5, "lesser_sites_passed": 6}, {"top_eV": 3.26, "neighbours_at_the_top_Å": "O 2.14, O 2.17, O 2.24, O 2.26, O 2.34, Y 2.64, Y 2.69, Y 2.82", "next_site_eV": 1.86, "neighbours_there_Å": "O 2.11, O 2.16, O 2.19, O 2.24, O 2.48, Y 2.77, Y 2.79, Y 2.81, Y 2.84", "guest_moves_Å": 3.7, "film's_largest_move_Å": 2.1, "lesser_sites_passed": 4}], "film's_bonds_changed_at_the_end": {"broken": {"Y–O": 15}, "made": {"Y–O": 17}}, "lasting_change_in_the_film_eV": 0.97}}}, "doubts": ["Some of these results are doubtful; see the notes after them."], "notes_on_the_results": {"doubts": ["In cell 2 the guest leaves the film damaged, so a lower way probably exists, which may be a collective one.", "The search in cell 2 was still finding lower chains or sites near its end."]}, "run_times": ["further relaxations at one charge, in r²SCAN at the searches' cutoff, in our DFT code (106 atoms): 1,674 s on 16 vCPUs (AMD EPYC).", "a stretch of the search for hops, in r²SCAN at the searches' cutoff, in our DFT code, 2 runs (106 atoms): 7,418 to 8,326 s each on 16 vCPUs (AMD EPYC 9755, Intel Xeon).", "searches for saddles and their ends with a learned potential, and not DFT, 2 runs (106 atoms): 460 to 587 s each on one shared H100.", "saddles from proposed paths, in r²SCAN at the searches' cutoff, in our DFT code (106 atoms): 3,456 s on 16 vCPUs (AMD EPYC).", "a stretch of the search for hops, in r²SCAN at the searches' cutoff, in our DFT code, 2 runs (106 atoms): 589 to 1,195 s each on one H100.", "bands that could complete a lower chain, in r²SCAN at the searches' cutoff, in our DFT code, 2 runs (106 atoms): 40 to 49 s each on one H100.", "single points in r²SCAN, with the search for lower states, in our DFT code, 4 runs (105 to 106 atoms): 205 to 1,789 s each on 8 vCPUs (AMD EPYC, AMD EPYC 9755, Intel Xeon 6975P-C).", "single points in r²SCAN, then r²SCAN+rVV10, then PBEsol, with the search for lower states, in our DFT code, 2 runs (106 atoms): 673 to 720 s each on 8 vCPUs (AMD EPYC 9755, Intel Xeon).", "single points in HSE06, then DD-PBE0, with the search for lower states, in our DFT code, 2 runs (106 atoms): 38 to 59 s each on one H100.", "relaxations of the film with the guest taken out, in r²SCAN at the searches' cutoff, in our DFT code (105 atoms): 559 s on 4 vCPUs (AMD EPYC 9755)."]}